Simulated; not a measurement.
{"formula": "Zr3TiO8", "space_group": "I-42m", "property": "shifts of the vibrations at Γ with pressure", "method": {"name": "harmonic modes at Γ, from force constants by perturbation theory in r²SCAN, in cells with 2% less and more volume, with the shape and atoms relaxed", "program": "The DFT code, with our own scripts for the modes and their slopes", "known_error": "In our tests on 14 insulators without moments, half of 62 measured slopes, all under 10 cm⁻¹ per GPa, were met within 0.4, and nine in ten within 1.1."}, "notes": ["A Grüneisen parameter is −d ln ν/d ln V, and a slope is that times the frequency over the bulk modulus, both at zero pressure and 0 K.", "In our tests, two codes' Grüneisen parameters differed by up to 0.15 for lines above 170 cm⁻¹, and mostly by up to 0.4 for those from 90 to 150, and none under 90 was compared. For a line near 90 cm⁻¹ that pressure softens fast, they were −5.9 and −4.4.", "Polar modes are taken at their transverse frequencies.", "Wavevectors q are in the reciprocal axes of the conventional cell.", "The remaining notes are on the crystal's structure and ground state.", "In a wide-gap oxide of Ti, V, Nb, Ta, Mo or W, the gap in r²SCAN is typically 0 to 15% below the measured edge of absorption, by our tests."], "caution": "Some of these results are doubtful; see the notes after them.", "values": {"highest_mode_slope_cm-1_per_GPa": 2.2, "highest_mode_gruneisen_parameter": 0.59, "least_gruneisen_parameter_of_modes_from_50_cm-1": -1.0, "modes": [{"frequency_cm-1": 103, "symmetry": "E", "allowed_in": "Raman and infrared", "gruneisen_parameter": 1.3, "slope_cm-1_per_GPa": 0.7, "kinetic_energy_and_motion": "O 68%, Zr 32%"}, {"frequency_cm-1": 108, "symmetry": "B1", "allowed_in": "Raman", "gruneisen_parameter": 6.0, "slope_cm-1_per_GPa": 3.3, "kinetic_energy_and_motion": "Zr 79%, O 21%"}, {"frequency_cm-1": 148, "symmetry": "B2", "allowed_in": "Raman and infrared", "gruneisen_parameter": -1.0, "slope_cm-1_per_GPa": -0.7, "kinetic_energy_and_motion": "O 53%, Ti 40%"}, {"frequency_cm-1": 165, "symmetry": "E", "allowed_in": "Raman and infrared", "gruneisen_parameter": 0.8, "slope_cm-1_per_GPa": 0.6, "kinetic_energy_and_motion": "Zr 54%, Ti 23%, O 23%"}, {"frequency_cm-1": 168, "symmetry": "A2", "allowed_in": "neither Raman nor infrared", "gruneisen_parameter": 2.9, "slope_cm-1_per_GPa": 2.5, "kinetic_energy_and_motion": "O 100%"}, {"frequency_cm-1": 233, "symmetry": "B2", "allowed_in": "Raman and infrared", "gruneisen_parameter": 0.83, "slope_cm-1_per_GPa": 1.0, "kinetic_energy_and_motion": "Zr 52%, O 41%"}, {"frequency_cm-1": 242, "symmetry": "E", "allowed_in": "Raman and infrared", "gruneisen_parameter": 1.56, "slope_cm-1_per_GPa": 1.9, "kinetic_energy_and_motion": "Zr 74%, O 19%"}, {"frequency_cm-1": 260, "symmetry": "E", "allowed_in": "Raman and infrared", "gruneisen_parameter": 1.91, "slope_cm-1_per_GPa": 2.5, "kinetic_energy_and_motion": "Zr 50%, O 30%, Ti 20%"}, {"frequency_cm-1": 287, "symmetry": "A1", "allowed_in": "Raman", "gruneisen_parameter": 0.28, "slope_cm-1_per_GPa": 0.4, "kinetic_energy_and_motion": "O 100%"}, {"frequency_cm-1": 298, "symmetry": "B2", "allowed_in": "Raman and infrared", "gruneisen_parameter": 2.41, "slope_cm-1_per_GPa": 3.6, "kinetic_energy_and_motion": "Zr 71%, O 25%"}, {"frequency_cm-1": 307, "symmetry": "A1", "allowed_in": "Raman", "gruneisen_parameter": 0.29, "slope_cm-1_per_GPa": 0.5, "kinetic_energy_and_motion": "O 100%"}, {"frequency_cm-1": 320, "symmetry": "B1", "allowed_in": "Raman", "gruneisen_parameter": 0.58, "slope_cm-1_per_GPa": 0.9, "kinetic_energy_and_motion": "O 80%, Zr 20%"}, {"frequency_cm-1": 382, "symmetry": "E", "allowed_in": "Raman and infrared", "gruneisen_parameter": 1.65, "slope_cm-1_per_GPa": 3.2, "kinetic_energy_and_motion": "O 92%"}, {"frequency_cm-1": 428, "symmetry": "E", "allowed_in": "Raman and infrared", "gruneisen_parameter": 1.3, "slope_cm-1_per_GPa": 2.8, "kinetic_energy_and_motion": "O 84%"}, {"frequency_cm-1": 460, "symmetry": "B2", "allowed_in": "Raman and infrared", "gruneisen_parameter": 1.39, "slope_cm-1_per_GPa": 3.2, "kinetic_energy_and_motion": "O 74%, Ti 23%"}, {"frequency_cm-1": 489, "symmetry": "E", "allowed_in": "Raman and infrared", "gruneisen_parameter": 1.79, "slope_cm-1_per_GPa": 4.4, "kinetic_energy_and_motion": "O 91%"}, {"frequency_cm-1": 522, "symmetry": "E", "allowed_in": "Raman and infrared", "gruneisen_parameter": 1.3, "slope_cm-1_per_GPa": 3.4, "kinetic_energy_and_motion": "O 77%, Ti 18%"}, {"frequency_cm-1": 529, "symmetry": "B2", "allowed_in": "Raman and infrared", "gruneisen_parameter": 1.27, "slope_cm-1_per_GPa": 3.4, "kinetic_energy_and_motion": "O 98%"}, {"frequency_cm-1": 592, "symmetry": "B1", "allowed_in": "Raman", "gruneisen_parameter": 1.33, "slope_cm-1_per_GPa": 4.0, "kinetic_energy_and_motion": "O 99%"}, {"frequency_cm-1": 647, "symmetry": "A1", "allowed_in": "Raman", "gruneisen_parameter": 1.42, "slope_cm-1_per_GPa": 4.7, "kinetic_energy_and_motion": "O 100%"}, {"frequency_cm-1": 680, "symmetry": "B2", "allowed_in": "Raman and infrared", "gruneisen_parameter": 0.83, "slope_cm-1_per_GPa": 2.9, "kinetic_energy_and_motion": "O 81%, Ti 15%; stretches Ti–O"}, {"frequency_cm-1": 683, "symmetry": "E", "allowed_in": "Raman and infrared", "gruneisen_parameter": 0.98, "slope_cm-1_per_GPa": 3.4, "kinetic_energy_and_motion": "O 87%; stretches Ti–O"}, {"frequency_cm-1": 710, "symmetry": "A2", "allowed_in": "neither Raman nor infrared", "gruneisen_parameter": 0.8, "slope_cm-1_per_GPa": 2.9, "kinetic_energy_and_motion": "O 100%"}, {"frequency_cm-1": 747, "symmetry": "A1", "allowed_in": "Raman", "gruneisen_parameter": 0.59, "slope_cm-1_per_GPa": 2.2, "kinetic_energy_and_motion": "O 100%; stretches Ti–O"}], "bulk_modulus_GPa": 198, "percent_change_of_axes_for_1_percent_of_volume": {"a": 0.26, "c": 0.48}}, "structure": {"cell": {"a": 5.041, "c": 10.462}, "sites": [["Zr", "2a", 0, 0, 0], ["Zr", "4d", 0, 0.5, 0.25], ["Ti", "2b", 0, 0, 0.5], ["O", "8i", 0.2073, 0.2073, 0.1572], ["O", "8i", 0.2222, 0.2222, 0.4085]], "relaxed_in": "r²SCAN", "starting_structure": "a calculated one from the Materials Project"}, "ground_state": {"method": "r²SCAN", "program": "dft", "energy_above_hull_meV_per_atom": 22, "magnetic_order": "none"}, "notes_on_the_results": {"notes": ["Its harmonic spectrum, by frozen waves, has a mode of 18i cm⁻¹ at q = (1/3, 0, 0), so the crystal may distort at 0 K, and all of this is for the undistorted structure."]}, "run_times": {"this_property": ["r²SCAN relaxation in a fixed cell, 5 runs (12 atoms, 288 k-points): from 7 s (1 step) to 8 s (2 steps) on 16 vCPUs (AMD EPYC), summing to 37 s.", "r²SCAN DFPT Γ-point phonons with their ground state, 3 runs (12 atoms, 75 k-points): 17 to 21 s each on 16 vCPUs (AMD EPYC), summing to 55 s.", "Together these used 25 vCPU-minutes."]}}